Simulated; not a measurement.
{"material": "amorphous SiO₂/largely crystalline HfO₂ with an oxide layer of 75% Gd and 25% V", "family": "dipole layers between amorphous silica and largely crystalline hafnia", "design": {"dopant": "V", "codopant": "Gd", "share": 75}, "added_cations_1e14_per_cm2": {"Gd": 5.44, "V": 1.81}, "method": "Learned potentials made this structure. NEP89 quenched the two films, and PET-MAD relaxed them, and then, with every mass set to 25 u, melted the middle of the stack at 5000 K, held it at 3200 K for 4.5 ps, cooled it to 1400 K in 9 ps and then to 100 K, and relaxed it. r²SCAN in VASP at 420 eV (PAW, Γ point, dipole correction) then relaxed it for up to 12 steps, towards 0.12 eV/Å. Atoms tagged 0 stayed where the potentials put them, and those tagged 2 moved as one body. A threshold shift is the vacuum step of a blank, which is the same stack with a layer of HfO₂, less this stack's. The learned potential is poor for open 4f shells, so it melted Y in place of Gd, and only the DFT relaxation tells the two apart. There Gd is trivalent, with its 4f electrons held in the core, so their levels are left out of the gap. Our DFT code has no PAW file of Eu, Gd or Yb with 4f in the core, so VASP calculated these cells. The undoped ones are our DFT code's.", "check_against_measurements": "This method missed its check: for six elements, differences between mean shifts were 0.32 V off, where 0.25 was allowed and predicting no change gives 0.44. That supports a large change's direction, and not its size. The other quantities are unchecked. Measured with Gd alone, in other stacks: about −0.35 V from a cap of unknown dose, though +0.11 V without the gate's silicon overlayer (Caraveo-Frescas et al., Applied Physics Letters, 2012). No measured shift was compared for V.", "limits": "There is no silicon channel, gate metal or fixed charge, and the layer was put at the interface by hand. The potentials have no explicit long-range electrostatics. PET-MAD's energies favour large dipoles more than r²SCAN's do, so it probably exaggerates differences between layers. The slab's free faces can set its gap. The melt's height is fixed by an assumed volume for each oxide, which the added thickness mostly repeats.", "note": "This is one small glass. Its step scatters from glass to glass by 0.6 to 1.2 V, depending on the layer, so only the mean of many is a prediction. A state's shares are of its weight inside VASP's PAW spheres, and another division would give other shares.", "zero_of_the_shifts": "The blank only adds HfO₂ to HfO₂, which should shift nothing, yet its vacuum step lies 0.26 ± 0.05 V from that of the stack with no layer, for an unknown cause. So the zero of these shifts is unsure by about that much, and those from the blank were mostly more negative than the measured ones.", "threshold_shift_of_all_cells_V": {"mean": -0.349, "standard_error": 0.066, "cells": 128, "mean_from_the_stack_with_no_layer": -0.084}, "r2SCAN": {"vacuum_step_hafnia_less_silica_eV": -2.101, "slab_gap_eV": 2.156, "highest_filled_state_shares": {"O": 0.95, "Si": 0.0, "Hf": 0.0, "Gd": 0.04, "V": 0.01}, "lowest_empty_state_shares": {"O": 0.19, "Si": 0.0, "Hf": 0.01, "Gd": 0.02, "V": 0.78}, "threshold_shift_V": 0.399, "largest_force_left_eV_per_angstrom": 0.227, "dopants": {"Gd": {"effective_coordination_number": 5.28, "oxygen_bond_angstrom": 2.294, "share_of_its_oxygens_on_Si": 0.46, "share_of_its_oxygens_on_Hf": 0.42}, "V": {"effective_coordination_number": 3.82, "oxygen_bond_angstrom": 1.732, "share_of_its_oxygens_on_Si": 0.12, "share_of_its_oxygens_on_Hf": 0.38}}, "Si_O_Si_bridges": 42, "oxygens_on_one_Si": 12, "O_O_bonds": 0}, "structure_from_the_learned_potentials": {"cell_angstrom": [10.5, 10.5, 29.0], "elements": "O O O O O Si Si Si Si O Si Si O O O O O O O O Si Si O O Si Si O O O O Si O O Si Si O O Si O O Si Si Si Si O Si O O O O O O Si Si O O O Si O O O O O Si O O O O O Si O O Hf O Hf Hf Hf Hf O O O O O O O O O O O Hf O O O O O O O O O O O O O O Hf Hf Hf O O O O O Hf Hf Hf O O O O O Hf Hf Hf Hf Hf Hf O Hf O Hf Hf O O O O O Hf Hf O O Hf O O O O Gd O O V O O Gd Gd O O O O Gd O Gd O O O O Gd V", "tags": "0110100111100100111001010110001111000011111110111000011100000000001110012211112111212112212221211212122112122121212112121221222211221111212221121111111111111111111111", "positions_angstrom": [[1.5, 6.109, 8.352], [9.999, 2.53, 11.538], [10.435, 7.608, 12.911], [9.453, 1.032, 5.025], [0.614, 7.162, 16.333], [4.208, 8.184, 6.03], [9.647, 2.476, 5.82], [9.883, 6.803, 11.615], [1.813, 8.289, 16.59], [3.903, 9.438, 10.458], [8.187, 4.598, 9.14], [3.072, 6.487, 8.218], [7.533, 4.379, 7.721], [4.096, 4.433, 13.525], [8.498, 3.562, 5.406], [2.8, 2.696, 7.344], [2.605, 1.261, 9.819], [2.058, 4.863, 14.947], [5.866, 7.735, 11.064], [9.347, 2.106, 7.383], [7.524, 4.675, 6.134], [0.026, 3.82, 12.391], [7.769, 8.031, 7.463], [2.983, 2.391, 14.551], [6.704, 9.218, 7.493], [10.477, 6.511, 8.656], [8.261, 6.964, 11.834], [3.265, 4.152, 5.259], [8.193, 6.123, 5.75], [9.105, 8.671, 5.223], [2.622, 3.78, 13.839], [6.035, 2.559, 13.112], [9.192, 0.819, 9.538], [6.223, 1.205, 12.29], [9.963, 10.041, 5.536], [0.976, 9.902, 5.017], [5.645, 8.907, 6.308], [2.952, 1.328, 8.208], [5.115, 1.175, 11.081], [1.658, 3.658, 12.562], [6.893, 6.496, 11.129], [4.831, 8.219, 9.914], [8.757, 1.925, 10.68], [5.382, 5.377, 13.363], [9.687, 5.112, 8.825], [2.338, 2.895, 5.787], [5.917, 0.022, 13.393], [3.864, 6.924, 9.595], [7.303, 5.812, 9.743], [3.351, 7.867, 7.383], [0.69, 3.065, 5.655], [9.98, 10.101, 7.158], [4.397, 5.188, 5.898], [4.092, 0.509, 10.075], [5.82, 8.892, 8.822], [6.075, 5.358, 11.94], [5.934, 4.643, 5.694], [2.359, 10.478, 5.632], [3.961, 5.355, 7.466], [3.424, 9.337, 5.21], [2.252, 0.192, 7.264], [2.692, 1.472, 5.037], [4.458, 0.77, 8.472], [8.807, 7.499, 6.356], [10.143, 7.243, 7.22], [4.354, 6.725, 5.283], [10.286, 7.318, 10.078], [8.084, 3.242, 9.989], [7.699, 1.126, 11.6], [9.003, 0.622, 7.94], [7.481, 0.161, 7.51], [3.964, 0.119, 15.451], [4.024, 4.97, 23.555], [5.174, 3.219, 23.979], [8.299, 8.456, 19.898], [5.522, 3.344, 18.313], [0.303, 6.676, 18.657], [0.252, 10.148, 18.652], [10.423, 3.228, 23.983], [1.613, 10.108, 20.25], [4.284, 5.34, 18.175], [1.677, 3.275, 20.277], [2.731, 3.226, 23.93], [7.316, 7.95, 14.5], [5.494, 4.97, 22.166], [9.389, 3.07, 19.752], [1.686, 5.058, 18.306], [5.493, 8.472, 22.163], [10.42, 10.228, 23.978], [5.59, 10.23, 18.544], [7.978, 10.226, 23.929], [8.02, 8.476, 21.972], [5.494, 1.473, 22.16], [4.168, 10.278, 20.125], [2.729, 10.223, 23.926], [4.135, 3.263, 19.792], [6.431, 10.262, 16.49], [2.773, 1.478, 21.971], [4.46, 8.513, 18.33], [2.771, 8.477, 21.966], [9.157, 0.852, 17.912], [5.171, 10.222, 23.976], [5.168, 6.72, 23.978], [8.675, 6.257, 15.77], [5.679, 6.831, 18.704], [1.359, 10.228, 22.453], [3.005, 1.466, 19.826], [8.022, 4.974, 21.974], [10.419, 6.725, 23.979], [4.091, 1.268, 18.061], [7.977, 6.729, 23.929], [6.843, 10.268, 20.259], [6.612, 3.222, 22.454], [8.113, 1.459, 19.828], [1.362, 3.229, 22.455], [4.198, 6.776, 20.206], [6.915, 6.702, 20.332], [8.023, 1.478, 21.972], [9.406, 10.264, 20.15], [7.981, 3.226, 23.93], [3.044, 5.062, 19.847], [4.021, 8.471, 23.552], [9.272, 8.475, 23.557], [8.231, 4.871, 19.817], [6.608, 6.722, 22.454], [9.275, 4.975, 23.558], [2.727, 6.727, 23.922], [4.027, 1.472, 23.554], [1.611, 6.735, 20.286], [0.5, 3.35, 18.538], [6.61, 10.224, 22.453], [0.243, 8.477, 22.167], [6.826, 4.961, 18.387], [6.919, 3.226, 20.335], [3.164, 7.802, 15.91], [9.862, 3.967, 13.837], [9.275, 1.477, 23.558], [3.114, 8.506, 19.906], [0.245, 1.481, 22.167], [2.772, 4.972, 21.969], [1.357, 6.726, 22.45], [9.382, 6.629, 20.081], [1.436, 1.399, 18.468], [0.243, 4.976, 22.165], [10.271, 5.222, 11.585], [2.365, 1.242, 16.3], [0.658, 2.948, 16.612], [4.896, 6.775, 14.051], [7.062, 6.473, 15.305], [6.95, 8.494, 18.459], [9.693, 4.997, 18.12], [10.456, 4.744, 15.658], [3.903, 5.603, 15.959], [1.169, 9.787, 16.397], [6.564, 4.996, 14.482], [8.968, 10.192, 15.398], [6.688, 1.608, 18.352], [9.575, 8.185, 14.79], [4.908, 3.505, 16.449], [5.342, 1.876, 14.964], [9.724, 8.428, 18.353], [5.9, 6.803, 16.538], [1.804, 8.306, 18.274], [7.648, 2.018, 15.7], [5.134, 9.004, 14.784], [8.015, 0.61, 16.44]]}, "structure_after_r2SCAN": {"cell_angstrom": [10.5, 10.5, 29.0], "elements": "O O O O O Si Si Si Si O Si Si O O O O O O O O Si Si O O Si Si O O O O Si O O Si Si O O Si O O Si Si Si Si O Si O O O O O O Si Si O O O Si O O O O O Si O O O O O Si O O Hf O Hf Hf Hf Hf O O O O O O O O O O O Hf O O O O O O O O O O O O O O Hf Hf Hf O O O O O Hf Hf Hf O O O O O Hf Hf Hf Hf Hf Hf O Hf O Hf Hf O O O O O Hf Hf O O Hf O O O O Gd O O V O O Gd Gd O O O O Gd O Gd O O O O Gd V", "tags": "0110100111100100111001010110001111000011111110111000011100000000001110012211112111212112212221211212122112122121212112121221222211221111212221121111111111111111111111", "positions_angstrom": [[1.5, 6.109, 8.352], [10.083, 2.499, 11.504], [10.43, 7.553, 12.939], [9.453, 1.032, 5.025], [0.694, 6.996, 16.445], [4.208, 8.184, 6.03], [9.647, 2.476, 5.82], [9.88, 6.767, 11.633], [1.879, 8.144, 16.666], [3.902, 9.418, 10.44], [8.193, 4.59, 9.137], [3.072, 6.487, 8.218], [7.533, 4.379, 7.721], [4.162, 4.36, 13.656], [8.498, 3.562, 5.406], [2.8, 2.696, 7.344], [2.614, 1.249, 9.826], [2.099, 4.759, 15.002], [5.856, 7.693, 11.084], [9.347, 2.106, 7.383], [7.524, 4.675, 6.134], [0.096, 3.781, 12.379], [7.769, 8.031, 7.463], [2.971, 2.292, 14.548], [6.704, 9.218, 7.493], [10.477, 6.511, 8.658], [8.254, 6.907, 11.858], [3.265, 4.152, 5.259], [8.193, 6.123, 5.75], [9.105, 8.671, 5.223], [2.659, 3.707, 13.867], [6.016, 2.565, 13.074], [9.204, 0.803, 9.538], [6.254, 1.202, 12.268], [9.963, 10.041, 5.536], [0.976, 9.902, 5.017], [5.645, 8.907, 6.308], [2.952, 1.328, 8.208], [5.15, 1.13, 11.064], [1.742, 3.684, 12.545], [6.886, 6.45, 11.147], [4.842, 8.197, 9.914], [8.808, 1.92, 10.676], [5.518, 5.197, 13.425], [9.688, 5.112, 8.825], [2.338, 2.895, 5.787], [5.964, 0.021, 13.381], [3.874, 6.908, 9.595], [7.292, 5.786, 9.753], [3.351, 7.867, 7.383], [0.69, 3.065, 5.655], [9.98, 10.101, 7.158], [4.397, 5.188, 5.898], [4.096, 0.489, 10.068], [5.837, 8.88, 8.836], [6.092, 5.292, 11.958], [5.934, 4.643, 5.694], [2.359, 10.478, 5.632], [3.961, 5.355, 7.466], [3.424, 9.337, 5.21], [2.252, 0.192, 7.264], [2.692, 1.472, 5.037], [4.458, 0.77, 8.472], [8.807, 7.499, 6.356], [10.143, 7.243, 7.22], [4.354, 6.725, 5.283], [10.277, 7.29, 10.1], [8.131, 3.235, 9.995], [7.745, 1.151, 11.619], [9.003, 0.622, 7.94], [7.481, 0.161, 7.51], [4.059, 0.039, 15.502], [4.115, 4.826, 23.601], [5.265, 3.075, 24.026], [8.384, 8.314, 19.955], [5.589, 3.227, 18.39], [0.388, 6.536, 18.727], [0.312, 10.028, 18.736], [10.515, 3.085, 24.03], [1.689, 9.964, 20.308], [4.377, 5.202, 18.272], [1.747, 3.134, 20.341], [2.823, 3.083, 23.977], [7.414, 7.924, 14.572], [5.586, 4.826, 22.212], [9.45, 2.927, 19.814], [1.763, 4.908, 18.376], [5.584, 8.328, 22.21], [10.512, 10.084, 24.025], [5.644, 10.099, 18.623], [8.07, 10.082, 23.975], [8.112, 8.332, 22.018], [5.586, 1.33, 22.207], [4.24, 10.137, 20.2], [2.82, 10.08, 23.972], [4.191, 3.113, 19.838], [6.479, 10.164, 16.574], [2.864, 1.335, 22.018], [4.547, 8.376, 18.409], [2.862, 8.334, 22.013], [9.21, 0.736, 18.012], [5.262, 10.078, 24.022], [5.26, 6.576, 24.025], [8.737, 6.179, 15.779], [5.76, 6.698, 18.782], [1.45, 10.085, 22.5], [3.066, 1.316, 19.878], [8.113, 4.831, 22.02], [10.511, 6.581, 24.026], [4.137, 1.091, 18.14], [8.068, 6.585, 23.976], [6.915, 10.139, 20.319], [6.704, 3.079, 22.5], [8.175, 1.325, 19.895], [1.454, 3.085, 22.502], [4.275, 6.641, 20.27], [6.998, 6.561, 20.391], [8.115, 1.334, 22.019], [9.477, 10.132, 20.226], [8.072, 3.082, 23.977], [3.12, 4.923, 19.908], [4.113, 8.328, 23.598], [9.363, 8.331, 23.603], [8.315, 4.736, 19.875], [6.7, 6.578, 22.501], [9.366, 4.831, 23.604], [2.819, 6.583, 23.968], [4.118, 1.328, 23.601], [1.692, 6.592, 20.347], [0.558, 3.217, 18.612], [6.701, 10.08, 22.5], [0.334, 8.334, 22.213], [6.905, 4.817, 18.463], [6.992, 3.087, 20.395], [3.238, 7.704, 15.963], [9.965, 3.821, 13.851], [9.367, 1.334, 23.604], [3.198, 8.365, 19.966], [0.336, 1.337, 22.214], [2.864, 4.828, 22.016], [1.449, 6.582, 22.497], [9.457, 6.495, 20.141], [1.484, 1.265, 18.544], [0.334, 4.832, 22.211], [10.272, 5.184, 11.615], [2.395, 1.102, 16.327], [0.674, 2.822, 16.694], [5.127, 6.62, 14.173], [7.108, 6.392, 15.315], [7.03, 8.362, 18.535], [9.762, 4.866, 18.218], [10.494, 4.638, 15.7], [3.966, 5.497, 16.027], [1.192, 9.622, 16.443], [6.725, 4.83, 14.511], [8.991, 10.164, 15.498], [6.748, 1.475, 18.421], [9.688, 8.154, 14.873], [4.928, 3.371, 16.55], [5.391, 1.831, 14.974], [9.82, 8.299, 18.448], [6.02, 6.657, 16.636], [1.897, 8.168, 18.341], [7.662, 1.987, 15.796], [5.258, 8.942, 14.793], [8.038, 0.564, 16.554]]}, "run_times": ["melt and quench of 2 cells with the learned potential PET-MAD, 64 runs (166 atoms): 2,123 to 7,068 s each on 4 vCPUs (AMD EPYC, Intel Xeon).", "r²SCAN relaxation in VASP, 128 runs (166 atoms): 1,186 to 7,533 s each on 16 vCPUs (AMD EPYC, Intel Xeon).", "HSE06 single point in VASP, 4 runs (166 atoms): 1,596 to 2,105 s each on 16 vCPUs (AMD EPYC)."]}